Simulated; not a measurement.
{"formula": "La4IrZn", "space_group": "F-43m", "property": "Bader charges", "method": {"name": "r²SCAN, with Bader's analysis of the density", "program": "our DFT code", "known_error": "In our tests on over 100 crystals, our DFT code's and VASP's mean charges of an element differed by 0.01 e in the median, and by about 0.3 e at most, in perchlorates, where our DFT code's match a calculation with all the electrons."}, "notes": ["Sites are numbered by element in the order of the structure's list, and are given only where an element's atoms differ by 0.05 e or more.", "A Bader charge is not an oxidation state: in a salt it's usually smaller, and in an alloy it also counts how the atoms share the space.", "Our own script averages the atoms' charges, and gives any maximum of the density on a bond between two like atoms of a non-metal or metalloid to those atoms.", "Electrons between the atoms, as in an electride, count as an atom's unless the density has a maximum there.", "The values leave out spin–orbit coupling."], "values": {"mean_charges_e": {"La": 0.82, "Ir": -2.17, "Zn": -1.09}, "charges_of_unlike_sites_e": {"La1": 1.09, "La2": 0.56, "La3": 0.91}, "mean_basin_volumes_Å3": {"La": 28.6, "Ir": 31.3, "Zn": 29.6}, "electrons_outside_the_atoms_per_formula_unit": 0.04}, "structure": {"cell": {"a": 14.117}, "sites": [["La", "16e", 0.0995, 0.0995, 0.0995], ["La", "24f", 0.3102, 0, 0], ["La", "24g", 0.5564, 0.25, 0.25], ["Ir", "16e", 0.8909, 0.8909, 0.8909], ["Zn", "16e", 0.3248, 0.3248, 0.3248]], "relaxed_in": "r²SCAN", "starting_structure": "a calculated one from the Alexandria database"}, "ground_state": {"method": "r²SCAN", "program": "our DFT code", "energy_above_hull_meV_per_atom": 11, "magnetic_order": "none"}, "notes_on_the_results": {"notes": ["The density has maxima away from the nuclei, whose 0.04 electrons per formula unit belong to no atom."]}, "run_times": {"this_property": ["Our DFT code, r²SCAN single point with Bader charges (24 atoms, 5×5×5 k-mesh): 2.2 min on 4 vCPUs (Intel Xeon)."]}}